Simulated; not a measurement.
{"formula": "WSe2", "space_group": "P6_3/mmc", "property": "a dopant's or impurity's charge states, levels and formation energy", "of": {"defect": "interstitial Pd"}, "series": ["Guests between the atoms in WSe2 (P6_3/mmc)", "Pd between the atoms in different crystals"], "results": {"r²SCAN+rVV10": {"method": {"name": "r²SCAN+rVV10 supercell at one k-point, searched from several starting structures in PBEsol, corrected for its size, and set against HSE06's band edges, with the energies of the states that are stable or nearly so from a larger supercell of 114 atoms at four k-points", "program": "VASP 6.6.1 for the supercells and the alignment of the band edges, and our DFT code for the host's permittivities, gap in HSE06 and competing phases, with our own scripts for the search, the relaxations and the size correction", "known_error": "As it's run here, against 10 measured levels of interstitials (all in Si or Ge), this method was 0.08 eV off on average, or 7% of the gap (18% at worst), where guessing mid-gap is 27% off. Any that it didn't find in the gap (2) count as at its edge. That passed our mark. As it's run here, against 33 measured levels of 4d and 5d metals on a site (21 in Si or Ge), this method was 0.18 eV off on average, or 14% of the gap (35% at worst), and mostly too high, where guessing mid-gap is 26% off. Any that it didn't find in the gap (5) count as at its edge. That passed our mark. The tests of the method as it's run here weren't blind: the calculation, and our rules for which values count, were refined after results on those cases had been seen, though nothing was fitted to them. Formation energies were checked only for 8 interstitial 3d metals in Si, and were 0.43 eV (16%) from measured ones on average, and mostly too low.", "formation_energies": "They are VASP's, all lowered by 0.03 eV, which is our DFT code's difference from it on single points at a charge of 0, each with its own elements. That is because VASP's PAW files here are lighter."}, "values": {"host_band_gap_in_HSE06_eV": 1.5, "stable_charges": [0], "further_charges_may_be_stable": true, "transition_levels": [], "formation_energy_with_fermi_level_at_valence_band_top_eV": {"+1": 1.82, "0": 1.68}, "formation_energy_with_fermi_level_in_mid_gap_eV": 1.68, "growth_for_these_energies": {"favours_the_defect": "most", "chemical_potentials_from_elements_at_0_K_eV": {"Pd": -0.07}, "in_equilibrium_with": ["solid WPd₈ from Alexandria", "solid Pd₁₇Se₁₅ from the Materials Project"]}}, "bader_charges": {"method": "Bader's partition of r²SCAN+rVV10's density in our DFT code, on VASP's structures and spins, in units of e. They are usually much smaller than formal charges.", "by_the_cell's_charge": {"0": {"guest": -0.02, "nearest_neighbours": [{"element": "W", "count": 1, "mean_charge": 1.14, "in_the_perfect_crystal": 1.17}, {"element": "Se", "count": 4, "mean_charge": -0.56, "in_the_perfect_crystal": -0.59}]}}}, "second_code": {"method": "Our DFT code repeated the stable states in r²SCAN+rVV10 as single points on VASP's structures and spins, with its own PAW files and its own energies of the elements. It then searched each for a lower electronic state, with the spin free and the atoms held. The structures, the band edges, any change in a larger supercell and any hydrogen-like estimate are taken from the first calculation, so those aren't checked.", "formation_energy_from_the_elements_in_mid_gap": {"VASP_eV": 1.63, "dft_eV": 1.61, "difference_as_percent": -1.5}, "search_by_charge": {"0": "It found no state more than 0.05 eV lower."}}}, "HSE06": {"method": {"name": "HSE06 supercell at one k-point, with the atoms relaxed from where r²SCAN+rVV10 left them after a search in PBEsol, and corrected for its size, with r²SCAN+rVV10's changes of energy in a larger supercell of 114 atoms at four k-points", "program": "Our DFT code, after the semilocal runs in VASP 6.6.1, with our own scripts for the search, the relaxations and the size correction", "known_error": "As it's run here, against 9 measured levels of interstitials (all in Si or Ge), this method was 0.13 eV off on average, or 12% of the gap (28% at worst), where guessing mid-gap is 26% off. Any that it didn't find in the gap (2) count as at its edge. That missed our pass mark, since it lacked over a fifth of the levels. It gave no value for 1 more. As it's run here, against 33 measured levels of 4d and 5d metals on a site (21 in Si or Ge), this method was 0.12 eV off on average, or 10% of the gap (32% at worst), and mostly too high, where guessing mid-gap is 26% off. Any that it didn't find in the gap (6) count as at its edge. That passed our mark. The tests of the method as it's run here weren't blind: the calculation, and our rules for which values count, were refined after results on those cases had been seen, though nothing was fitted to them."}, "values": {"host_band_gap_eV": 1.51, "stable_charges": [0], "further_charges_may_be_stable": true, "transition_levels": []}}, "DD-RSH-CAM": {"method": {"name": "DD-RSH-CAM supercell at one k-point, with the atoms relaxed from where r²SCAN+rVV10 left them after a search in PBEsol, and corrected for its size, with r²SCAN+rVV10's changes of energy in a larger supercell of 114 atoms at four k-points", "program": "Our DFT code, after the semilocal runs in VASP 6.6.1, with our own scripts for the search, the relaxations and the size correction", "known_error": "As it's run here, against 9 measured levels of interstitials (all in Si or Ge), this method was 0.23 eV off on average, or 20% of the gap (54% at worst), and mostly too high, where guessing mid-gap is 26% off. Any that it didn't find in the gap (2) count as at its edge. That missed our pass mark, since it lacked over a fifth of the levels. It gave no value for 1 more. As it's run here, against 31 measured levels of 4d and 5d metals on a site (21 in Si or Ge), this method was 0.17 eV off on average, or 13% of the gap (32% at worst), and mostly too high, where guessing mid-gap is 25% off. Any that it didn't find in the gap (6) count as at its edge. That passed our mark. It gave no value for 2 more. The tests of the method as it's run here weren't blind: the calculation, and our rules for which values count, were refined after results on those cases had been seen, though nothing was fitted to them."}, "values": {"host_band_gap_eV": 1.51, "stable_charges": [0], "further_charges_may_be_stable": true, "transition_levels": []}}}, "formation_energy_from_the_elements_in_mid_gap": {"about": "The guest comes from its element at 0 K, and any atom that it replaces returns to its own, so no compound limits their chemical potentials. The Fermi level is in the middle of HSE06's gap, and each method has its own lowest charge there. The elements have r²SCAN's structures and magnetic orders in each method, but for weak moments and moves worth under 0.05 eV, and any change that r²SCAN found in a larger supercell is added in each. Unless it's noted otherwise, the r²SCAN and rev-vdW-DF2 values are VASP's, shifted by our DFT code's difference from it on single points in r²SCAN. The HSE06 value comes from the same code and supercells as its levels, with no dispersion forces. The rev-vdW-DF2 value comes from single points in VASP on r²SCAN's structures and spins, at each charge within 0.5 eV of the lowest in r²SCAN. HSE06's and rev-vdW-DF2's formation energies haven't been checked against measurements. HSE06's value rests on elemental Pd, and a hybrid is poorly suited to a metal with partly filled d bands.", "r²SCAN+rVV10": {"program": "VASP, shifted towards our DFT code", "charge": 0, "energy_eV": 1.61}, "HSE06": {"program": "our DFT code", "charge": 0, "energy_eV": 1.31, "by_charge_with_fermi_level_at_valence_band_top_eV": {"0": 1.31}}, "rev-vdW-DF2": {"program": "VASP, shifted towards our DFT code", "charge": 0, "energy_eV": 1.61}, "agreement": {"on_the_sign": "they agree", "spread_eV": 0.3, "spread_as_percent_of_the_mean_size": 20}}, "explaining_quantities": {"about": "These are for the first supercell, and the charges that came out stable, except those whose energy is only an estimate. Each functional relaxes from the last one's structure, and stops once it's predicted to gain under 8 meV more (16 in r²SCAN, after its first step), so distances may be a few hundredths of an Å off its own minimum, or still the last one's. One k-point can split bonds that should be equal, by as much as 6% for a soft centre in a narrow gap, and so a splitting of that size doesn't show a real distortion. A guest's move off its site may be false too. Orbitals are Kohn–Sham ones at the supercell's one k-point, which misses the band edges, and count from that functional's own valence-band top with no correction for the cell's charge, so they aren't transition levels. The nearest atoms needn't all be bonded.", "host_band_edges_on_r²SCAN+rVV10's_structure_with_the_mean_potentials_aligned": {"r²SCAN+rVV10": {"valence_band_top_eV": 0.0, "conduction_band_bottom_eV": 1.12}, "HSE06": {"valence_band_top_eV": -0.2, "conduction_band_bottom_eV": 1.3}}, "host_static_permittivity_in_r²SCAN_principal_values": [6.3, 14.6, 14.6], "r²SCAN+rVV10": {"moments_and_shares": "within VASP's atomic spheres", "by_charge": {"0": {"nearest_atoms_Å": {"Se": [2.33, 2.4, 2.41, 2.41], "W": [2.83]}, "largest_move_of_a_host_atom_Å": 0.2, "the_cell's_moment_μB": 0, "highest_filled_orbital": {"eV": -0.03, "percent_on_the_guest": 16}, "lowest_empty_orbital": {"eV": 1.47, "percent_on_the_guest": 1}}}}, "HSE06": {"moments_and_shares": "Hirshfeld's and Voronoi's, in our DFT code", "by_charge": {"0": {"nearest_atoms_Å": {"Se": [2.33, 2.4, 2.42, 2.42], "W": [2.82]}, "largest_move_of_a_host_atom_Å": 0.2, "the_cell's_moment_μB": 0, "highest_filled_orbital": {"eV": -0.06, "percent_on_the_guest": 12}, "lowest_empty_orbital": {"eV": 1.89, "percent_on_the_guest": 1}}}}, "DD-RSH-CAM": {"moments_and_shares": "Hirshfeld's and Voronoi's, in our DFT code", "by_charge": {"+1": {"is_settled": false, "nearest_atoms_Å": {"Se": [2.33, 2.41, 2.41, 2.42], "W": [2.83]}, "largest_move_of_a_host_atom_Å": 0.21, "the_cell's_moment_μB": 1, "moment_on_the_guest_μB": 0.2, "highest_filled_orbital": {"eV": -0.21, "percent_on_the_guest": 5}, "lowest_empty_orbital": {"eV": 0.31, "percent_on_the_guest": 15}}, "0": {"nearest_atoms_Å": {"Se": [2.33, 2.4, 2.42, 2.42], "W": [2.82]}, "largest_move_of_a_host_atom_Å": 0.21, "the_cell's_moment_μB": 0, "highest_filled_orbital": {"eV": -0.06, "percent_on_the_guest": 11}, "lowest_empty_orbital": {"eV": 1.89, "percent_on_the_guest": 1}}}}}, "structure": {"host": {"relaxed_in": "r²SCAN+rVV10", "relaxed_by": "our DFT code", "cell": {"a": 3.3, "c": 13.151}, "sites": [["W", "2c", "1/3", "2/3", 0.25], ["Se", "4f", "1/3", "2/3", 0.6234]], "starting_structure": "a measured one from the Crystallography Open Database"}, "defect_in_r²SCAN+rVV10": {"supercell_vectors_Å": [[9.9, 0.0, 0.0], [4.95, 8.574, 0.0], [0.0, 0.0, 13.151]], "the_16_nearest_atoms_from_the_guest_by_charge_Å": {"0": [["Se", 0.02, 0.01, -2.33], ["Se", -1.78, -1.03, 1.23], ["Se", 0.03, 2.08, 1.23], ["Se", 1.82, -1.01, 1.23], ["W", 0.01, 0.01, 2.83], ["Se", -3.27, 0.0, -2.17], ["Se", -1.63, -2.84, -2.17], ["Se", -1.62, 2.87, -2.17], ["Se", 1.67, -2.84, -2.17], ["Se", 3.31, 0.0, -2.17], ["Se", 1.66, 2.86, -2.17], ["Se", 0.02, -3.8, 1.24], ["Se", -3.28, 1.92, 1.24], ["Se", 3.33, 1.93, 1.24], ["W", -1.66, -0.96, -3.87], ["W", 1.71, -0.96, -3.87]]}}}, "notes": {"on all the methods": ["Charges from +4 to 0 were calculated, in a supercell of 54 atoms whose images lie 9.9 Å apart. There, at one mean-value k-point, away from Γ, VASP relaxed 50 defect structures with PBEsol, and then, with r²SCAN+rVV10, the best at each charge that the defect held. A relaxation stops, often at its first step in the second functional, once it is predicted to gain under 4 meV more in the first or 8 meV in the second (16 after its first step), and that gain is counted. One that runs out of steps may have up to 50 meV left. The size correction (after Kumagai and Oba) uses a static permittivity of 6.4 to 14.6 by axis. That correction takes the crystal as uniform, and served for the search's comparisons of sites, structures and spins in PBEsol and r²SCAN+rVV10, and for relaxation energies. For the formation energies and levels it was then replaced, in each functional and supercell, by a like correction for a Gaussian charge in a stack of dielectric slabs, one for each layer, with 0.7 Å of vacuum between them and the same overall permittivities. That includes a dipole across the nearest gap between layers, whose size was matched to the far atoms' potentials. None of the tests against measurements used the slabs. Of the structures in PBEsol, 36 began from random places, at charges of +2, +1 and 0, and one of these came to no usable end. Where PBEsol left other forms near the best there, the lowest few were relaxed in r²SCAN+rVV10 too. That stage found no clearly lower state that is counted.", "Only its likeliest places and some random ones were calculated, so a lower one may have been missed.", "A guest that takes a host atom's site, and leaves that atom between the others, can count as this defect too, but the search often misses such forms. The values aren't compared with those of the two as separate defects, which may cost less.", "Only the nearest neighbours are listed, so longer bonds may be left out.", "Every value leaves out spin–orbit coupling, which in r²SCAN+rVV10 narrows the host's gap by 0.08 eV (7%).", "The host was relaxed with its symmetry kept. On a coarser k-mesh that both codes took, VASP's gap with the supercell's PAW files differs from our DFT code's in HSE06 by +0.019 eV (+1.3%), and in DD-RSH-CAM by +0.040 eV (+2.7%).", "DD-RSH-CAM's share of exact exchange comes from the electronic permittivity in r²SCAN, and wasn't made self-consistent. Fitted to the screening in the random-phase approximation on r²SCAN's bands, its inverse range is 1.36 Å⁻¹.", "The search can still miss a lower structure. In 91 settled defects of a random sample, twelve further random starting structures at each charge that they held lowered the least energy at some Fermi level by over 0.1 eV in 11, in r²SCAN's first supercell. The median of those falls was 0.4 eV (17% of the gap), and the largest 1.9 eV. Counting unstable charges too, 27 of 424 states fell by over 0.1 eV. This record's values include no such further random structures.", "To scale any error here, 0.1 eV is 6.7% of this crystal's gap in HSE06. The tests and other runs of ours that the methods' notes cite mostly used earlier builds of the programs."], "on r²SCAN+rVV10": ["Aligned by the mean electrostatic potential, HSE06's valence-band top lies 0.20 eV below r²SCAN+rVV10's, and its conduction-band bottom 0.18 eV above r²SCAN+rVV10's, whose gap is 1.12 eV with the supercell's settings. Unless it is said below, a deep level stays put while those edges move, so its depth changes by that edge's shift.", "With r²SCAN+rVV10, VASP also relaxed the states that are stable or nearly so in a larger supercell, of 114 atoms whose images lie 14.4 Å apart, and corrected them likewise. That changed their energies by +0.04 eV at +1 and +0.03 eV at 0. In that cell they and the perfect crystal were last relaxed with four k-points in place of one, which by itself changed their energies by up to 0.01 eV, except that a state with a trapped or a widely spread carrier kept one, and takes that change from a state without it. The results include those changes, while the structures are the first cell's. Any other charge takes the change of the nearest one that was repeated. Counting from the valence-band top, the first cell alone gave no level in the gap.", "The defect is neutral at every Fermi level, with no level in the gap. No positive state was found to be stable in the gap (though the crossing (+1/0) lies only 0.14 eV inside the valence band).", "At a charge of 0, it has 4 Se at 2.33 to 2.41 Å and 1 W at 2.83 Å.", "From its element at 0 K, whatever else that would form, it costs 0.07 eV less.", "Each layer's mean position in its plane was held, since in a supercell one defect can make whole layers slide, as it couldn't in a large crystal. Where Pd has a partly filled d or f shell, its levels are less sure, since r²SCAN misplaces such a shell. No run was made at a negative charge, since the search stops where PBEsol shows no level of the defect's own for more electrons, so such a state isn't ruled out. At a charge of +1 the defect misses being stable only because an empty level with a wide orbital is taken to move with the valence-band top. If that level is really the defect's own, the defect may turn positive in the gap after all.", "At a charge of +2 and +1, where it isn't stable, the last carriers may be the band's own, which only so small a cell holds near the defect.", "The chemical potentials rest on energies at 0 K in r²SCAN+rVV10, by our DFT code, of the elements, the host and any competing phases, each relaxed within its symmetry and searched for lower magnetic states in small cells. Those phases were picked from lists of known and predicted crystals by earlier calculations and learned potentials' estimates, so one may have been missed. Unmeasured cells that seem to be only the host with a little of the guest weren't counted.", "The potentials depend on a compound of which our lists have no measured structure. If it isn't really so stable, the defect would usually cost less."], "on HSE06": ["Our DFT code then relaxed the perfect cell and three of the defect's structures in HSE06, on the same lattice but without dispersion forces. The perfect cell's atoms moved by up to 0.01 Å, which gained 0.03 eV, and the defect's structures were given the same moves beforehand. The valence-band top and the gap of 1.51 eV are HSE06's by our DFT code for the crystal's own cell, whose atoms were relaxed likewise, but on a k-mesh and with its symmetry kept. That widened the gap by 0.01 eV.", "At each structure's end our DFT code searched for a lower electronic state, with the net spin free. The atoms were held in that search, so it can miss a state that is lower only once they have moved. For the states that count it found none more than 0.03 eV lower.", "With r²SCAN+rVV10, VASP also relaxed the states that are stable or nearly so in a larger supercell, of 114 atoms whose images lie 14.4 Å apart, and corrected them likewise. That changed their energies by +0.04 eV at +1 and +0.03 eV at 0. In that cell they and the perfect crystal were last relaxed with four k-points in place of one, which by itself changed their energies by up to 0.01 eV, except that a state with a trapped or a widely spread carrier kept one, and takes that change from a state without it. HSE06 wasn't run in that cell, and its energies at those charges are given the same changes. Any other charge takes the change of the nearest one that was repeated.", "The defect is neutral at every Fermi level, with no level found in the gap. No positive state was found to be stable in the gap (though the crossing (+1/0) lies only 0.03 eV inside the valence band). No negative state was found to be stable in the gap.", "Counting from the valence-band top, the study from r²SCAN+rVV10's energies, in HSE06's gap of 1.50 eV on r²SCAN's structure, has no level in the gap.", "At a charge of 0, it has 4 Se at 2.33 to 2.42 Å and 1 W at 2.82 Å.", "The defect's own relaxation in HSE06 gained 0.01 eV at +2, 0.01 eV at +1 and 0.01 eV at 0.", "Each layer's mean position in its plane was held, since in a supercell one defect can make whole layers slide, as it couldn't in a large crystal. Where Pd has a partly filled d or f shell, its levels are less sure, since its starting structures and spins come from semilocal functionals, and a hybrid too can misplace such a shell. No run was made at a negative charge, since the search stops where PBEsol shows no level of the defect's own for more electrons, so such a state isn't ruled out."], "on DD-RSH-CAM": ["Our DFT code then relaxed the perfect cell and three of the defect's structures in DD-RSH-CAM, on the same lattice but without dispersion forces. The perfect cell's atoms moved by up to 0.01 Å, which gained 0.02 eV, and the defect's structures were given the same moves beforehand. The valence-band top and the gap of 1.51 eV are DD-RSH-CAM's by our DFT code for the crystal's own cell, whose atoms were relaxed likewise, but on a k-mesh and with its symmetry kept. That widened the gap by 0.01 eV. DD-RSH-CAM's share of exact exchange falls from 100% at short range to 8% at long range, which is the inverse of the crystal's electronic permittivity, and is half way between at 0.4 Å. Where a band edge is made of d levels whose shell isn't full, DD-RSH-CAM's gap can be far too wide: by 1 to 3 eV in the monoxides from MnO to NiO (Liu et al., 2020, J. Phys.: Condens. Matter 32, 015502). In our tests it is 0.7 eV too wide in TiO₂, whose shell is empty, and in LiCoO₂, whose cobalt has no moment, it is 6.5 eV where HSE06 gives 4.2.", "A carrier is widely spread in the hybrid. In so small a cell such a hole's exchange with itself and the size correction tend to make its level too deep, and it may really be shallow. The levels beside a charge of +1 aren't settled.", "A charge of +1 isn't counted, since its last carriers are probably the band's own, which only so small a cell holds near the defect.", "At each structure's end our DFT code searched for a lower electronic state, with the net spin free. The atoms were held in that search, so it can miss a state that is lower only once they have moved. For the states that count it found none more than 0.03 eV lower.", "With r²SCAN+rVV10, VASP also relaxed the states that are stable or nearly so in a larger supercell, of 114 atoms whose images lie 14.4 Å apart, and corrected them likewise. That changed their energies by +0.04 eV at +1 and +0.03 eV at 0. In that cell they and the perfect crystal were last relaxed with four k-points in place of one, which by itself changed their energies by up to 0.01 eV, except that a state with a trapped or a widely spread carrier kept one, and takes that change from a state without it. DD-RSH-CAM wasn't run in that cell, and its energies at those charges are given the same changes. Any other charge takes the change of the nearest one that was repeated.", "As the Fermi level rises through the gap, the defect's charge seems to go from +1 to 0. (+1/0) isn't settled, and came out 0.01 eV above the valence-band top and 1.50 eV below the conduction-band bottom. No negative state was found to be stable in the gap.", "Counting from the valence-band top, the study from r²SCAN+rVV10's energies, in HSE06's gap of 1.5 eV, has no level in the gap.", "At a charge of +1, with one unpaired electron, it has 4 Se at 2.33 to 2.42 Å and 1 W at 2.83 Å. At a charge of 0, it has 4 Se at 2.33 to 2.42 Å and 1 W at 2.82 Å.", "The defect's own relaxation in DD-RSH-CAM gained 0.01 eV at +2, 0.01 eV at +1 and 0.00 eV at 0. At a charge of +1 a carrier has a wide orbital, which in so small a cell gains up to 0.15 eV too much by exchange with itself, so it may be bound that much less.", "Each layer's mean position in its plane was held, since in a supercell one defect can make whole layers slide, as it couldn't in a large crystal. Where Pd has a partly filled d or f shell, its levels are less sure, since its starting structures and spins come from semilocal functionals, and a hybrid too can misplace such a shell. No run was made at a negative charge, since the search stops where PBEsol shows no level of the defect's own for more electrons, so such a state isn't ruled out."]}, "run_times": ["HSE06 single point, with a search for lower states, in our DFT code (54 atoms): 324 s on 8 vCPUs (AMD EPYC).", "HSE06 relaxation, with a search for lower states, in our DFT code, 4 runs (54 to 55 atoms): 204 to 955 s each on 8 vCPUs (AMD EPYC, Intel Xeon).", "HSE06 band edges of the host in our DFT code, 2 runs (6 atoms): 7 to 9 s each on 16 vCPUs (AMD EPYC).", "HSE06 relaxation of the host's own cell in our DFT code (6 atoms): 26 s on 8 vCPUs (Intel Xeon).", "DD-RSH-CAM single point, with a search for lower states, in our DFT code (54 atoms): 507 s on 8 vCPUs (AMD EPYC).", "DD-RSH-CAM relaxation, with a search for lower states, in our DFT code, 4 runs (54 to 55 atoms): 276 to 912 s each on 8 vCPUs (AMD EPYC).", "DD-RSH-CAM band edges of the host in our DFT code, 2 runs (6 atoms): 6 to 12 s each on 16 vCPUs (AMD EPYC).", "DD-RSH-CAM relaxation of the host's own cell in our DFT code (6 atoms): 17 s on 8 vCPUs (Intel Xeon).", "HSE06 single point of a reference in our DFT code (1 atoms): 12 s on 8 vCPUs (AMD EPYC).", "r²SCAN+rVV10 single point, with a search for lower states, in our DFT code, 2 runs (54 to 55 atoms): 89 to 150 s each on 8 vCPUs (AMD EPYC).", "r²SCAN+rVV10 single point of a reference in our DFT code (1 atoms): 4 s on 8 vCPUs (AMD EPYC)."]}